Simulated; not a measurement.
{"material": "amorphous Ge₃₃S₃₇Se₃₀", "family": "infrared chalcogenide glasses", "design": {"base": "S", "second": "Se", "second_percent": 30, "third": "Ge", "third_percent": 33, "fourth": null, "fourth_percent": 0}, "nominal_atomic_percent": {"Ge": 33.0, "S": 37.0, "Se": 30.0}, "method": "One cell of this glass, which learned potentials quenched from the melt and DFT then relaxed. One cell's values scatter about the glass's. The melts were cooled under a load, which was chosen to bring six trial glasses near their measured densities. So fast a quench leaves more disorder than a real glass has, and the composition may really crystallise or unmix. VASP then calculated the cells in r²SCAN+rVV10 at one k-point, without spin. A cell counts as relaxed if no force is over 0.15 eV/Å. A learned potential proposes how the ions follow a strain or a field, and directions in which it slides are pinned. That can leave one cell's modulus a fifth too high. The moduli are Voigt's averages, an upper bound. Neighbours are counted within 0.4 Å of the sum of their covalent radii but not across four-membered rings, and their means are over the atoms. The mean bond length averages each kind of bond's median. The formation energy is from the elements' crystals and molecules, whose runs had their own cutoff and k-meshes, with no correction. The electrons' responses are plain r²SCAN's. The spectrum is of independent electrons on a finer mesh, with the empty bands raised by HSE06's shift. Tauc's line is fitted where α is 100,000 to 400,000 per cm. The index is at 1550 nm, from that spectrum alone. The index leaves out the defects' absorption, below the Tauc gap or under 0.25 eV in r²SCAN. A nearly gapless cell's index can be a fifth from the others'.", "check_against_measurements": {"summary": "Against measurements on chalcogenide films and glasses, this method's mean error, and its root-mean-square error in a change, were: density 3% low and 4% (32 cases, and 1 with no value); Young's modulus 14% low and 20% (32 cases); index 7% high and 11% (18 cases); dielectric constant κ 4% high and 24% (8 cases, and 2 with no value); Tauc gap 22% low and 29% (27 cases). Over amorphous materials of all sorts, they were 1% high and 2% for 50 bond lengths, and 1% high and 13% for 53 coordination numbers. Between like materials the Tauc gap did no better than predicting no change. There were too few cases to judge dielectric constant κ. No formation energy or thermal conductivity was compared.", "properties": {"density": {"bar": "met", "least_change_taken_as_resolved": "10%"}, "Young's modulus": {"bar": "missed, with an error in a change of 20%, against a bar of 13% and 44% for predicting no change", "least_change_taken_as_resolved": "22%"}, "refractive index": {"bar": "missed, with an error in a change of 11%, against a bar of 3.5% and 22% for predicting no change", "least_change_taken_as_resolved": "13%"}, "mean bond length": {"bar": "missed, with an error in a change of 2.7% among films, against a bar of 2% and 22% for predicting no change", "least_change_taken_as_resolved": "4%"}, "mean coordination number": {"bar": "missed, with an error in a change of 13% (15% among films), against a bar of 10% and 69% for predicting no change", "least_change_taken_as_resolved": "17%"}}, "failed": {"Tauc gap, between like materials": "an error in a change of 29%, against a bar of 9% and 24% for predicting no change"}}, "atoms_in_the_cell": {"Ge": 33, "S": 37, "Se": 30}, "density_g_per_cm3": 3.383, "youngs_modulus_gpa": 16.965, "mean_coordination": 2.64, "mean_bond_length_angstrom": 2.297, "formation_energy_ev_per_atom": -0.258, "bulk_modulus_gpa": 10.866, "shear_modulus_gpa": 6.842, "failures": [], "structure_from_the_learned_potential": {"cubic_cell_side_angstrom": 14.223, "positions_angstrom": {"Ge": [[8.115, 0.816, 13.764], [13.059, 11.13, 0.56], [2.193, 3.508, 3.971], [8.844, 2.251, 10.678], [9.814, 4.539, 8.262], [7.854, 3.66, 3.285], [1.925, 11.912, 0.323], [5.068, 13.261, 5.949], [7.644, 7.789, 14.171], [4.842, 13.587, 13.485], [9.134, 10.158, 9.415], [7.453, 13.284, 10.911], [3.264, 1.232, 6.297], [3.126, 9.004, 9.593], [11.647, 11.852, 3.221], [5.235, 4.84, 2.729], [12.745, 7.319, 4.289], [9.784, 0.892, 2.714], [0.548, 0.744, 8.497], [11.082, 9.578, 6.305], [10.312, 4.606, 5.416], [9.724, 8.06, 12.152], [5.991, 8.22, 3.025], [5.795, 10.568, 4.853], [13.049, 2.986, 3.525], [1.827, 4.9, 12.698], [0.485, 3.288, 10.621], [0.917, 11.502, 9.334], [12.258, 10.404, 11.363], [0.227, 8.972, 7.128], [12.459, 2.912, 9.71], [4.518, 6.798, 12.084], [0.114, 5.411, 1.707]], "S": [[7.926, 1.487, 3.782], [9.872, 4.608, 3.258], [8.745, 9.597, 13.411], [9.109, 8.019, 10.009], [5.257, 8.486, 9.155], [9.447, 6.152, 6.757], [12.844, 1.68, 7.876], [1.998, 2.073, 9.507], [14.155, 13.368, 9.952], [4.02, 0.309, 4.416], [0.301, 8.497, 4.914], [4.062, 4.745, 12.865], [0.682, 1.878, 3.962], [5.356, 13.955, 11.352], [0.076, 9.919, 10.626], [8.846, 13.263, 12.647], [11.689, 10.043, 1.922], [6.891, 4.193, 1.352], [10.74, 8.245, 4.535], [0.736, 2.969, 12.832], [1.278, 5.507, 3.626], [7.946, 7.661, 2.146], [7.462, 2.446, 12.414], [1.458, 14.157, 6.673], [6.465, 8.458, 5.204], [4.907, 0.513, 7.63], [1.129, 6.368, 14.219], [0.492, 11.167, 7.181], [13.14, 3.536, 1.38], [11.83, 4.964, 9.109], [0.704, 10.046, 0.146], [10.958, 11.374, 9.825], [4.324, 6.837, 2.488], [5.553, 8.17, 13.508], [3.096, 11.241, 9.697], [1.464, 12.474, 2.529], [1.985, 7.889, 7.962]], "Se": [[8.912, 10.053, 7.066], [6.35, 0.135, 0.954], [2.638, 8.234, 11.815], [7.163, 12.51, 5.211], [8.274, 0.479, 9.201], [9.951, 1.925, 0.619], [9.851, 2.714, 6.733], [12.034, 11.69, 5.526], [8.135, 4.351, 9.839], [12.063, 8.242, 12.303], [13.614, 13.077, 2.046], [3.995, 11.169, 6.24], [1.139, 5.547, 10.54], [5.29, 6.406, 9.871], [12.768, 7.132, 1.965], [2.966, 3.583, 6.211], [3.029, 0.754, 14.082], [12.318, 8.335, 7.92], [1.229, 13.741, 13.206], [3.684, 3.14, 2.208], [11.658, 1.184, 4.157], [6.347, 4.608, 4.814], [12.723, 4.916, 5.233], [12.157, 12.197, 12.923], [7.068, 11.109, 10.108], [9.649, 12.778, 2.345], [4.076, 11.346, 13.791], [11.101, 2.018, 11.435], [5.262, 10.399, 2.553], [8.915, 6.085, 13.151]]}}, "structure_relaxed_by_dft": {"cubic_cell_side_angstrom": 14.296, "positions_angstrom": {"Ge": [[8.233, 0.787, 13.739], [13.597, 11.682, 0.835], [1.991, 3.575, 4.056], [9.012, 2.184, 10.635], [9.942, 4.515, 8.174], [7.95, 3.518, 3.29], [2.332, 12.028, 14.185], [4.97, 13.269, 6.022], [7.61, 7.763, 0.041], [5.044, 13.718, 13.289], [9.196, 10.111, 9.642], [7.661, 13.301, 10.865], [3.269, 1.273, 6.347], [2.989, 9.11, 9.628], [11.247, 12.053, 3.409], [5.201, 4.601, 2.805], [12.704, 7.457, 4.309], [9.703, 0.373, 2.619], [0.545, 0.764, 8.556], [10.922, 9.568, 6.388], [10.396, 4.802, 5.324], [9.815, 8.095, 12.43], [5.944, 8.097, 3.108], [5.633, 10.527, 4.877], [12.73, 2.981, 3.508], [1.787, 5.024, 12.847], [0.532, 3.336, 10.737], [0.704, 11.588, 9.404], [12.29, 10.564, 11.754], [0.05, 9.087, 7.168], [12.596, 2.987, 9.757], [4.497, 6.906, 12.157], [0.151, 5.588, 1.824]], "S": [[8.136, 1.358, 3.879], [9.834, 4.723, 3.183], [8.7, 9.601, 13.625], [9.262, 7.988, 10.27], [5.144, 8.625, 9.18], [9.406, 6.183, 6.782], [13.021, 1.862, 7.874], [2.006, 2.004, 9.689], [13.993, 13.483, 9.924], [4.005, 0.304, 4.48], [0.147, 8.705, 4.963], [4.043, 4.832, 12.879], [0.423, 2.058, 4.227], [5.641, 14.171, 11.196], [14.219, 10.006, 10.754], [9.01, 13.311, 12.642], [12.385, 10.499, 2.298], [6.858, 3.998, 1.395], [10.664, 8.35, 4.513], [0.745, 3.054, 12.959], [1.327, 5.687, 3.746], [7.92, 7.602, 2.237], [7.685, 2.474, 12.402], [1.48, 14.231, 6.748], [6.381, 8.441, 5.283], [4.886, 0.479, 7.697], [1.223, 6.531, 0.087], [0.242, 11.285, 7.25], [13.394, 3.725, 1.41], [11.887, 5.021, 9.17], [0.888, 10.309, 0.075], [10.906, 11.442, 10.198], [4.339, 6.641, 2.587], [5.493, 8.156, 13.734], [2.915, 11.349, 9.707], [2.37, 12.782, 1.991], [1.793, 7.985, 8.053]], "Se": [[8.775, 9.871, 7.337], [6.404, 0.204, 0.794], [2.61, 8.35, 11.883], [7.037, 12.431, 5.286], [8.546, 0.378, 9.144], [10.037, 1.673, 0.681], [10.073, 2.79, 6.527], [11.535, 11.776, 5.745], [8.225, 4.216, 9.707], [12.131, 8.389, 12.707], [0.311, 13.59, 1.946], [3.829, 11.181, 6.247], [1.115, 5.629, 10.654], [5.325, 6.577, 9.95], [12.898, 7.371, 1.98], [2.982, 3.619, 6.247], [3.21, 0.878, 13.562], [12.243, 8.377, 7.971], [1.618, 13.717, 12.658], [3.49, 3.04, 2.298], [11.894, 0.078, 3.523], [6.365, 4.295, 4.859], [12.768, 5.194, 5.242], [12.307, 12.416, 13.249], [7.122, 11.098, 10.266], [9.145, 12.38, 2.322], [4.508, 11.415, 13.501], [11.248, 2.015, 11.444], [5.119, 10.241, 2.572], [8.954, 6.085, 13.341]]}}, "run_times": ["melt and quench on a learned NEP in LAMMPS, and an anneal on PET-MAD-S 1.6, 6 runs (100 atoms): 720 to 1,235 s each on 4 vCPUs (AMD EPYC, Intel Xeon).", "r²SCAN+rVV10 relaxation in VASP, 6 runs (100 atoms): 229 to 3,378 s each on 16 vCPUs (AMD EPYC, Intel Xeon).", "r²SCAN response to a field in VASP, 4 runs (100 atoms): 1,514 to 2,104 s each on 16 vCPUs (AMD EPYC).", "r²SCAN+rVV10 force constants in VASP, 4 runs (100 atoms): 497 to 1,105 s each on 16 vCPUs (AMD EPYC, Intel Xeon).", "r²SCAN+rVV10 elastic constants in VASP, 6 runs (100 atoms): 899 to 1,704 s each on 16 vCPUs (AMD EPYC).", "HSE06 levels in VASP, 4 runs (100 atoms): 143 to 253 s each on 16 vCPUs (AMD EPYC, Intel Xeon).", "r²SCAN optical spectrum in VASP, 4 runs (100 atoms): 354 to 770 s each on 16 vCPUs (AMD EPYC, Intel Xeon)."]}